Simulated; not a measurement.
{"formula": "Ta3Al2C", "space_group": "P4_132", "property": "lattice thermal conductivity", "of": {"temperature_K": 300}, "method": {"name": "the phonons' Boltzmann equation with three-phonon, four-phonon and isotope scattering but none by electrons, and wave-like tunnelling between branches, on forces from r²SCAN", "program": "The DFT code, phono3py 4.13 and FourPhonon 1.3, with our own scripts for the force constants", "known_error": "In our test on six metals, against the lattice's part in published calculations that have the electrons' scattering, three came within 15% and three were about 2 to 4 times too high, and four carbides and nitrides that we checked for their high values were 4 to 9 times too high."}, "notes": ["The crystal is taken as perfectly ordered, and any mixing of its elements on one kind of site, as in a solid solution, would usually lower the conductivity, and greatly if their masses differ widely.", "The conductivity is a mean over directions, for the perfect lattice as it is at 0 K, whether or not that survives to this temperature.", "The force constants were fitted to the forces in 46 randomly displaced supercells, without the long-range forces of Born charges, which need a gap.", "In r²SCAN the crystal has no gap, or one of under 0.1 eV. Heat that electrons carry, which is most of a good metal's, is left out, and so is their scattering of phonons. In our test, InAs, InSb and black phosphorus, whose calculated gaps are under 0.1 eV, came within 13% of their measured conductivities. Cu, TiC and θ-TaN came within 15% of the lattice's part in published calculations that have that scattering, but W was 4 times as high. Al was about 2 to 3.5 times as high as published even without it.", "The strongest bonds set the cubic forces' share, which says little of a loosely held atom.", "The carriers' medians are weighted by the heat that each mode carries, and that of the free path needn't be the product of the other two. These medians follow whichever modes still carry the heat, so more scattering can raise them.", "Branches are counted from the lowest at each wavevector.", "The phonons' mesh has 343 wavevectors, and a listed mode's share of the heat is that of all its equivalent wavevectors together. The modes nearest Γ also stand for the longer waves that the mesh misses, so their shares, and those of the lowest frequencies, depend on the mesh.", "Tunnelling between branches is in the conductivity, and is left out of the shares of the heat and of the medians. Tunnelling isn't calculated again for any figure in grains, with one isotope or without four-phonon scattering.", "The grains' walls are taken to scatter every phonon.", "The heat capacity and the diffusivity too are the vibrations' alone.", "The supercells' electrons are smeared by 0.2 eV, which weakens any anomaly that comes from the Fermi surface.", "Wavevectors q are in the reciprocal axes of the conventional cell.", "The values leave out spin–orbit coupling."], "caution": "Some of these results are doubtful; see the notes after them.", "structure": {"cell": {"a": 7.059}, "sites": [["Ta", "12d", 0.125, 0.205, 0.455], ["Al", "8c", 0.0705, 0.0705, 0.0705], ["C", "4a", 0.375, 0.375, 0.375]], "relaxed_in": "r²SCAN", "starting_structure": "a calculated one from the Materials Project"}, "values": {"conductivity_W_per_m_K": 12, "isotopically_pure_conductivity_W_per_m_K": 12, "conductivity_in_100_nm_grains_W_per_m_K": 5.7, "lattice_thermal_diffusivity_mm2_per_s": 5.0, "isochoric_heat_capacity_MJ_per_m3_K": 2.39, "heat_carriers": {"median_free_path_nm": 97, "median_speed_km_per_s": 3.1, "median_lifetime_ps": 33, "percent_of_heat_capacity_that_carries_half_the_heat": 0.74}, "frequency_below_which_heat_is_carried_cm-1": {"50%": 66, "90%": 116}, "percent_of_heat_by_frequency_cm-1": {"0 to 40": 26, "40 to 60": 18, "60 to 80": 23, "80 to 100": 18, "100 to 120": 6, "120 to 140": 2, "140 to 160": 2, "over 160": 4}, "percent_of_heat_by_branch": {"1": 24, "2": 21, "3": 38, "4": 4, "5": 2, "6": 0, "7 to 72": 11}, "modes_that_carry_the_most_heat": [{"branch": 3, "at": "q = (1/7, 0, 0)", "equivalent_wavevectors": 6, "frequency_cm-1": 38, "speed_km_per_s": 5.4, "lifetime_ps": 120, "percent_of_heat": 10.9}, {"branch": 3, "at": "q = (1/7, 1/7, 0)", "equivalent_wavevectors": 12, "frequency_cm-1": 55, "speed_km_per_s": 5.3, "lifetime_ps": 46, "percent_of_heat": 7.1}, {"branch": 3, "at": "q = (2/7, 1/7, 0)", "equivalent_wavevectors": 24, "frequency_cm-1": 81, "speed_km_per_s": 4.2, "lifetime_ps": 34, "percent_of_heat": 5.2}, {"branch": 3, "at": "q = (2/7, 1/7, 1/7)", "equivalent_wavevectors": 24, "frequency_cm-1": 88, "speed_km_per_s": 4.0, "lifetime_ps": 37, "percent_of_heat": 4.9}, {"branch": 3, "at": "q = (1/7, 1/7, 1/7)", "equivalent_wavevectors": 8, "frequency_cm-1": 66, "speed_km_per_s": 5.1, "lifetime_ps": 47, "percent_of_heat": 4.0}, {"branch": 1, "at": "q = (1/7, 0, 0)", "equivalent_wavevectors": 6, "frequency_cm-1": 24, "speed_km_per_s": 3.5, "lifetime_ps": 82, "percent_of_heat": 3.3}, {"branch": 1, "at": "q = (1/7, 1/7, 0)", "equivalent_wavevectors": 12, "frequency_cm-1": 30, "speed_km_per_s": 3.1, "lifetime_ps": 63, "percent_of_heat": 3.2}, {"branch": 2, "at": "q = (1/7, 0, 0)", "equivalent_wavevectors": 6, "frequency_cm-1": 24, "speed_km_per_s": 3.5, "lifetime_ps": 83, "percent_of_heat": 3.2}], "heat_capacity_weighted_anharmonic_linewidth_percent_of_frequency": 0.64, "cubic_forces_at_classical_thermal_displacements_percent_of_harmonic": 11, "four_phonon_percent_of_heat_carrying_phonons_scattering": 2, "tunnelling_percent_of_conductivity": 1}, "ground_state": {"method": "r²SCAN", "program": "dft", "energy_above_hull_meV_per_atom": 0, "magnetic_order": "none"}, "notes_on_the_results": {"notes": ["Its phonons live so long that scattering by electrons, which is left out, may well dominate. So the conductivity may be several times too high, and fall too fast with temperature.", "The conductivity would be 2% higher without four-phonon scattering, and unchanged in the relaxation-time approximation.", "Our own correction for the longest sound waves, which phono3py's mesh samples poorly, gives 15% of the conductivity.", "A separate calculation of its harmonic spectrum, by frozen waves, found no imaginary mode at its own wavevectors."]}, "run_times": {"this_property": ["Drawing of randomly displaced supercells: 2 s on 4 vCPUs (AMD EPYC).", "r²SCAN single point, 50 runs: from 27 s (72 atoms, 18 k-points) to 11 min (120 atoms, 36 k-points) on 16 vCPUs, summing to 91 min.", "phono3py and FourPhonon, phonon Boltzmann transport with three-phonon scattering and randomly sampled four-phonon processes, after a fit of force constants to given forces (24 atoms, 343 three-phonon q-points): 90 s on 16 vCPUs (AMD EPYC).", "Together these used 25 vCPU-hours."]}}